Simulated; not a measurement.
{"formula": "YbBe2H6", "space_group": "P-1", "property": "Bader charges", "method": {"name": "r²SCAN, with Bader's analysis of the density", "program": "our DFT code", "known_error": "In our tests on over 100 crystals, our DFT code's and VASP's mean charges of an element differed by 0.01 e in the median, and by about 0.3 e at most, in perchlorates, where our DFT code's match a calculation with all the electrons."}, "notes": ["Sites are numbered by element in the order of the structure's list, and are given only where an element's atoms differ by 0.05 e or more.", "A Bader charge is not an oxidation state: in a salt it's usually smaller, and in an alloy it also counts how the atoms share the space.", "Our own script averages the atoms' charges, and gives any maximum of the density on a bond between two like atoms of a non-metal or metalloid to those atoms.", "Electrons between the atoms, as in an electride, count as an atom's unless the density has a maximum there.", "The values leave out spin–orbit coupling.", "The remaining notes are on the crystal's structure and ground state.", "r²SCAN binds trivalent Yb too weakly, by about 0.6 eV for each Yb atom beyond its usual error, and divalent YbCl₂ by 0.4, in our tests against measurement."], "caution": "The crystal's structure or ground state is in some doubt; see the notes after the results.", "structure": {"cell": {"a": 4.311, "b": 4.037, "c": 5.443, "alpha": 88.42, "beta": 73.26, "gamma": 69.36}, "sites": [["Yb", "1a", 0, 0, 0], ["Be", "2i", 0.4081, 0.371, 0.6537], ["H", "2i", 0.0469, 0.4639, 0.759], ["H", "2i", 0.4316, 0.8333, 0.1756], ["H", "2i", 0.4474, 0.7219, 0.6259]], "relaxed_in": "r²SCAN", "starting_structure": "a calculated one from the Alexandria database"}, "values": {"mean_charges_e": {"Yb": 1.59, "Be": 1.63, "H": -0.81}, "charges_of_unlike_sites_e": {"H1": -0.79, "H2": -0.79, "H3": -0.84}, "mean_basin_volumes_Å3": {"Yb": 16.3, "Be": 2.1, "H": 10.7}}, "ground_state": {"method": "r²SCAN", "program": "our DFT code", "energy_above_hull_meV_per_atom": 77, "magnetic_order": "none"}, "notes_on_the_results": {"notes": ["The remaining notes are on the crystal's structure and ground state.", "r²SCAN puts ytterbium's filled 4f states too high, which often closes a gap. In that functional the crystal's electrons nearly fill whole bands, so the real one may well be a semiconductor.", "Spin–orbit coupling takes the ground state's density of states at the Fermi level from 0.05 to 0.97 per eV per atom. So large a change may come from a sharp peak, and is then unreliable."]}, "run_times": {"this_property": ["Our DFT code, r²SCAN single point with Bader charges (9 atoms, 1,056 k-points): 15 s on 16 vCPUs (Intel Xeon)."]}}